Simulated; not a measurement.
{"material": "amorphous Sn₆₁Ga₁₈In₁₂Zn₉ oxide", "nominal_atomic_percent": {"Ga": 6.52, "In": 4.35, "O": 63.77, "Sn": 22.1, "Zn": 3.26}, "how_its_cells_were_made": "The learned potential PET-MAD-S 1.6 cooled 6 melts of about 99 atoms (starting temperature 3400 to 3600 K) at 74 to 79 K/ps, with its pressure corrected to DFT's, to 45% of their starting temperature, and then to 300 K in a few ps. VASP, in r²SCAN+rVV10 without spin, then relaxed each glass's atoms and volume at 0 K. Springs kept the hot anions from pairing. So fast a quench leaves more disorder than a real glass has, and the composition may really crystallise or unmix.", "cell": "Number 4 of 6. One cell's values scatter about the glass's.", "atoms_in_the_cell": {"Ga": 7, "In": 5, "O": 65, "Sn": 22, "Zn": 3}, "structure": {"method": "A learned potential's quench, last relaxed in r²SCAN+rVV10 by our DFT code.", "cubic_cell_side_angstrom": 10.808, "positions_angstrom": {"Ga": [[8.01, 4.05, 1.5], [6.11, 9.92, 0.7], [2.87, 1.08, 6.39], [10.73, 8.14, 9.12], [4.75, 1.56, 8.36], [4.61, 8.35, 8.56], [4.09, 9.95, 3.14]], "In": [[7.91, 8.05, 7.19], [9.77, 10.5, 6.28], [2.53, 5.81, 9.08], [6.33, 10.59, 6.3], [0.56, 3.08, 7.64]], "O": [[3.33, 8.91, 1.81], [1.01, 7.06, 2.21], [4.46, 6.51, 8.74], [7.21, 5.15, 8.68], [8.9, 8.03, 2.66], [8.06, 9.26, 5.42], [6.14, 3.93, 0.61], [9.81, 5.69, 4.01], [3.73, 2.78, 1.68], [1.39, 1.45, 0.01], [5.14, 0.2, 1.91], [10.77, 1.1, 7.66], [6.69, 4.3, 5.88], [0.49, 9.88, 2.0], [5.45, 9.55, 4.5], [6.2, 6.64, 0.03], [9.56, 4.34, 7.52], [2.87, 2.8, 5.67], [8.49, 2.79, 0.14], [7.92, 10.43, 2.72], [9.76, 1.12, 1.95], [1.62, 10.78, 5.72], [2.23, 3.77, 8.64], [4.44, 1.86, 10.18], [4.96, 3.44, 7.98], [0.85, 6.97, 5.45], [2.58, 6.94, 0.13], [7.48, 1.23, 5.41], [6.88, 0.73, 0.12], [8.89, 3.36, 4.62], [0.63, 4.21, 5.85], [10.02, 0.86, 4.62], [8.78, 5.36, 0.19], [8.94, 7.41, 8.83], [4.68, 1.09, 6.45], [8.74, 6.53, 6.08], [10.56, 3.24, 9.61], [0.71, 6.53, 8.36], [2.93, 0.56, 3.54], [9.78, 0.21, 10.18], [8.01, 2.34, 8.29], [4.1, 6.06, 2.22], [6.46, 7.04, 4.61], [3.78, 4.7, 10.51], [1.36, 9.25, 9.76], [1.03, 2.2, 3.35], [9.86, 3.79, 2.14], [7.78, 9.2, 0.12], [4.89, 9.01, 10.25], [0.19, 9.22, 4.55], [6.07, 0.26, 8.41], [6.0, 8.48, 2.0], [10.11, 8.16, 0.17], [4.74, 3.6, 4.04], [3.1, 8.48, 4.56], [1.39, 4.05, 0.71], [7.26, 5.26, 2.73], [1.92, 4.55, 3.43], [4.02, 5.85, 6.0], [3.32, 8.52, 7.21], [5.86, 8.44, 7.13], [0.12, 9.02, 7.37], [7.06, 2.52, 2.51], [8.36, 10.11, 7.78], [2.7, 0.98, 8.27]], "Sn": [[10.8, 3.89, 3.94], [9.42, 9.97, 1.21], [8.36, 1.45, 3.59], [8.23, 7.22, 10.75], [1.69, 8.74, 6.03], [4.66, 7.65, 5.53], [0.95, 0.28, 9.21], [7.22, 8.73, 3.63], [10.5, 2.55, 0.69], [7.94, 0.61, 9.24], [4.53, 7.54, 0.91], [7.82, 5.35, 4.63], [8.71, 4.01, 9.33], [0.87, 0.19, 3.64], [2.99, 2.72, 3.56], [10.55, 5.86, 6.67], [10.59, 7.49, 3.64], [5.61, 2.0, 1.12], [2.21, 5.57, 1.72], [2.78, 2.94, 10.51], [5.56, 4.98, 9.66], [4.67, 3.98, 6.04]], "Zn": [[7.92, 2.87, 6.43], [5.41, 4.7, 2.55], [1.58, 8.62, 0.91]]}}, "density": {"method": "The volume that VASP's r²SCAN+rVV10 gave after the learned potential's quench.", "known_error": "It was 4% from the measured density (root mean square) in 45 oxide glasses and dense films.", "g_per_cm3": 6.46}, "thermal_conductivity": {"method": "Calculated by the harmonic theory of Allen and Feldman, in r²SCAN+rVV10 without spin, by our plane-wave PAW DFT code. That relaxed the cell's atoms again at its volume, to 0.003 eV/Å, and found its force constants by perturbation theory, at 500 eV and Γ. They were interpolated to 4×4×4 wavevectors, with the long-ranged forces of the Born charges. A mode's diffusivity sums its couplings to the others by the heat flux, and we gave that sum's delta function a Gaussian's standard deviation of 1.1 meV, which is four spacings of the lower half of the modes. The modes have Bose–Einstein statistics, and the structure is frozen at every temperature. Anharmonicity, the long free paths of sound waves, any electrons' heat and a film's interfaces are left out.", "known_error": "It usually reads low, and it failed its check on films. For about 55 bulk oxide glasses at room temperature, it gave a median 0.8 of the measured value, and 0.65 to 1.1 for eight in ten. About a quarter of those were measured as diffusivities, which we multiplied by our own heat capacities. For 19 oxide and nitride films the median was 0.8 too, but that range was 0.5 to 1.6, and it predicted the changes between one laboratory's films no better than assuming none. In–Zn and In–Ga–Zn oxides read 0.45 to 0.75, and no oxide of Hf or Zr could be checked. Other temperatures are nearly unchecked, and the cold values can be much lower still, as Si₃N₄'s was at 100 K.", "at_300_k_w_per_m_k": 0.84, "along_x_y_and_z_at_300_k_w_per_m_k": [0.867, 0.813, 0.84], "by_temperature_w_per_m_k": {"100 K": 0.449, "150 K": 0.602, "200 K": 0.71, "250 K": 0.786, "300 K": 0.84, "400 K": 0.907, "500 K": 0.943, "600 K": 0.965}}, "dielectric_response": {"method": "Perturbation theory in r²SCAN+rVV10 by our DFT code, on a shifted 2×2×2 mesh, with the ions' part from the harmonic modes at Γ. One soft mode can dominate that part in a cell.", "known_error": "These weren't themselves checked against measurements. In 356 oxide cells both constants were a median 2% above those of a method in VASP, whose static constant erred by about 25% against measured oxides. That one was 1.6 to 1.8 times too high for five of nine films with much La or Zr, and only 0.4 to 0.6 of the four highest measured constants, those of Nb₂O₅, SrTa₂O₆, LaLuO₃ and a bismuth borate.", "electronic_dielectric_constant": 4.26, "static_dielectric_constant": 14.3, "mean_born_charges_e": {"Ga": 3.1, "In": 3.3, "O": -2.08, "Sn": 4.11, "Zn": 2.31}}, "run_times": ["r²SCAN+rVV10 relaxation, perturbation theory with a field and Allen–Feldman sums in our DFT code (102 atoms): 666 s on 16 vCPUs (AMD EPYC)."]}